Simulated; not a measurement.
{"formula": "YNi", "space_group": "Pnma", "property": "relaxed structure and ground state", "method": {"name": "PBE", "program": "dft", "in_general": "The crystal is relaxed with density functional theory in a plane-wave PAW code, using PBE, a GGA functional, with spin. DFT starts from a learned potential's guess (PET-MAD or PET-OMat) where that lies near the starting structure, and from the starting structure too where the guess goes far. A few collinear magnetic orders are tried wherever a moment survives, and the relaxation keeps the starting symmetry unless such an order lowers it. All this is at 0 K, for perfectly ordered crystals, without zero-point energy, spin–orbit coupling, a Hubbard U or long-range dispersion forces."}, "structure": {"cell": {"a": 7.138, "b": 4.145, "c": 5.487}, "sites": [["Y", "4c", 0.1802, 0.25, 0.133], ["Ni", "4c", 0.0359, 0.25, 0.6227]], "relaxed_in": "PBE", "starting_structure": "a measured one from the Crystallography Open Database", "before_relaxation": {"space_group": "Pnma", "cell": {"a": 7.156, "b": 4.124, "c": 5.515}, "sites": [["Y", "4c", 0.1798, 0.25, 0.1325], ["Ni", "4c", 0.0357, 0.25, 0.6233]]}}, "values": {"volume_Å3_per_atom": 20.29, "density_g_per_cm3": 6.04, "formation_energy_eV_per_atom": -0.444, "band_gap_eV": 0.0, "magnetic_order": "none"}, "measured": ["Measured at an unlisted temperature: a = 7.156 Å, b = 4.124 Å and c = 5.515 Å (Klepp and Parthé, Acta Crystallographica B 36, 3093, 1980; COD 2106095). The relaxed volume is 0.2% smaller. In the measured cell, the relaxed fractional coordinates put every atom within 0.01 Å of its measured place."], "notes_on_the_results": {"notes": ["Relaxed YNi: space group Pnma, 8 atoms in the primitive cell, 20.29 Å³ per atom, 6.04 g/cm³", "Neighbours: Y has 7 Ni at 2.88 to 2.98 Å and 6 Y (4 at 3.58 and 2 at 3.61 Å). Ni has 2 Ni at 2.52 Å (110° apart) and 7 Y at 2.88 to 2.98 Å.", "Formation energy: −0.444 eV per atom, from hcp Y (space group P6_3/mmc) and ferromagnetic fcc Ni (space group Fm-3m).", "Magnetism: no moments. No lower state came from starting with parallel or opposed spins.", "Band gap (PBE): none, so it is a metal. The density of states at the Fermi level, averaged over about 0.1 eV, is 0.80 per eV per atom."]}, "run_times": {"this_calculation": ["PBE single point, 15 runs (8 atoms): from 6 s (250 k-points, light settings) to 20 s (200 k-points, spin-polarised, light settings) on 4 vCPUs, summing to 3.2 min.", "PBE single point, 2 runs (16 atoms, 5×5×5 k-mesh, spin-polarised, light settings): 7 to 13 s each on 16 vCPUs (AMD EPYC).", "PBE relaxation (8 atoms, 240 k-points, 7 steps): 18 s on 4 vCPUs (Intel Xeon).", "PBE single point with band energies (8 atoms, 280 k-points, bands at 250 k-points): 22 s on 4 vCPUs (Intel Xeon).", "Together these used 21 vCPU-minutes."]}}